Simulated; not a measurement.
{"material": "amorphous SiO₂/largely crystalline HfO₂ with an oxide layer of 75% Ag and 25% B", "family": "dipole layers between amorphous silica and largely crystalline hafnia", "design": {"dopant": "B", "codopant": "Ag", "share": 75}, "added_cations_1e14_per_cm2": {"Ag": 5.44, "B": 1.81}, "method": "Learned potentials made this structure. NEP89 quenched the two films, and PET-MAD relaxed them, and then, with every mass set to 25 u, melted the middle of the stack at 5000 K, held it at 3200 K for 4.5 ps, cooled it to 1400 K in 9 ps and then to 100 K, and relaxed it. r²SCAN at 500 eV (PAW, Γ point, dipole correction) then relaxed it for up to 12 steps, towards 0.12 eV/Å. Atoms tagged 0 stayed where the potentials put them, and those tagged 2 moved as one body. The undoped stacks' and crystalline oxides' values were calculated beforehand in the DFT code, with the same PAW files. A threshold shift is the vacuum step of a blank, which is the same stack with a layer of HfO₂, less this stack's.", "check_against_measurements": "This method missed its check: for six elements, differences between mean shifts were 0.32 V off, where 0.25 was allowed and predicting no change gives 0.44. That supports a large change's direction, and not its size. The other quantities are unchecked. No measured shift was compared for Ag. No measured shift was compared for B.", "limits": "There is no silicon channel, gate metal or fixed charge, and the layer was put at the interface by hand. The potentials have no explicit long-range electrostatics. PET-MAD's energies favour large dipoles more than r²SCAN's do, so it probably exaggerates differences between layers. The slab's free faces can set its gap. The melt's height is fixed by an assumed volume for each oxide, which the added thickness mostly repeats.", "note": "This is one small glass. Its step scatters from glass to glass by 0.6 to 1.2 V, depending on the layer, so only the mean of many is a prediction. A state's shares are as the DFT code divides it among the atoms, and another division would give other shares.", "zero_of_the_shifts": "The blank only adds HfO₂ to HfO₂, which should shift nothing, yet its vacuum step lies 0.26 ± 0.05 V from that of the stack with no layer, for an unknown cause. So the zero of these shifts is unsure by about that much, and those from the blank were mostly more negative than the measured ones.", "threshold_shift_of_all_cells_V": {"mean": -0.777, "standard_error": 0.094, "cells": 124, "mean_from_the_stack_with_no_layer": -0.51}, "r2SCAN": {"vacuum_step_hafnia_less_silica_eV": 1.19, "slab_gap_eV": 1.205, "highest_filled_state_shares": {"O": 0.96, "Si": 0.0, "Hf": 0.04, "Ag": 0.0, "B": 0.0}, "lowest_empty_state_shares": {"O": 0.42, "Si": 0.05, "Hf": 0.0, "Ag": 0.53, "B": 0.0}, "threshold_shift_V": -3.015, "largest_force_left_eV_per_angstrom": 0.119, "dopants": {"Ag": {"effective_coordination_number": 3.24, "oxygen_bond_angstrom": 2.359, "share_of_its_oxygens_on_Si": 0.63, "share_of_its_oxygens_on_Hf": 0.53}, "B": {"effective_coordination_number": 2.91, "oxygen_bond_angstrom": 1.371, "share_of_its_oxygens_on_Si": 0.33, "share_of_its_oxygens_on_Hf": 0.67}}, "Si_O_Si_bridges": 42, "oxygens_on_one_Si": 12, "O_O_bonds": 0}, "structure_from_the_learned_potentials": {"cell_angstrom": [10.5, 10.5, 29.0], "elements": "O Si O O O O O O Si Si O O O Si O O O Si O O Si O O O Si Si O Si Si Si Si O O O O O O Si Si O Si O Si O O O O O Si Si O O O Si O O O Si O O Si O Si O O Si Si O O O O O Hf O O O Hf O O O O O O O O O Hf O Hf O O O O O O O Hf O O O O O Hf O Hf O O O Hf O Hf Hf Hf O O O Hf O Hf Hf O O O Hf Hf O Hf O Hf O O Hf O O O Hf O Hf Hf Hf O Hf O O O Ag O Ag Ag Ag Ag O B B O Ag O O", "tags": "11000011000111110101000110110001100010001001010111000100100101010110100021211122221122221212212211122111121222221212111121122122212211111212211111111111111111", "positions_angstrom": [[0.454, 2.855, 12.865], [0.771, 1.159, 9.533], [7.84, 9.416, 5.881], [8.157, 5.403, 7.671], [1.144, 0.239, 6.128], [3.814, 4.537, 5.869], [7.352, 9.001, 10.565], [7.04, 0.954, 9.748], [5.002, 1.686, 6.404], [2.759, 5.348, 6.831], [5.724, 2.92, 5.658], [4.503, 1.548, 12.45], [5.008, 10.116, 10.527], [5.074, 0.059, 12.155], [9.092, 4.328, 12.461], [6.047, 6.351, 12.66], [7.448, 3.324, 9.179], [9.766, 5.398, 11.448], [1.737, 1.59, 8.25], [4.267, 9.453, 12.952], [8.158, 5.497, 6.043], [0.932, 2.723, 5.93], [3.029, 6.828, 6.25], [9.127, 5.201, 9.986], [10.286, 8.375, 11.874], [9.995, 9.21, 8.934], [10.267, 8.327, 10.255], [1.1, 3.278, 11.41], [6.322, 9.556, 6.447], [4.019, 7.942, 6.865], [8.679, 4.283, 8.721], [5.135, 5.706, 10.253], [9.736, 6.849, 12.142], [1.177, 5.092, 6.73], [6.14, 9.698, 8.065], [0.122, 8.522, 5.885], [2.659, 3.006, 11.267], [4.744, 5.787, 8.727], [5.435, 4.437, 6.112], [9.903, 0.354, 8.983], [4.787, 5.843, 11.868], [5.652, 0.36, 5.787], [0.051, 3.935, 6.508], [4.619, 4.255, 12.372], [9.838, 3.474, 7.903], [5.123, 2.809, 10.271], [8.956, 8.503, 7.921], [1.5, 0.301, 10.643], [3.087, 9.642, 16.906], [6.255, 2.277, 9.265], [4.578, 7.365, 8.302], [5.369, 8.294, 6.034], [9.338, 4.465, 5.554], [7.69, 9.372, 12.174], [8.583, 6.984, 5.643], [2.973, 9.179, 6.775], [0.263, 2.556, 10.241], [1.333, 9.26, 6.732], [5.412, 1.902, 7.949], [0.834, 4.902, 11.291], [9.041, 8.372, 6.299], [2.211, 6.433, 14.723], [1.845, 1.586, 6.63], [9.308, 9.651, 12.201], [5.596, 4.886, 7.674], [4.224, 2.892, 11.597], [6.41, 9.977, 9.649], [3.397, 1.702, 6.221], [1.157, 8.599, 12.677], [3.217, 5.222, 8.414], [0.969, 8.95, 8.288], [6.674, 5.241, 5.414], [6.432, 7.596, 23.16], [9.111, 9.48, 19.842], [10.388, 5.857, 23.533], [9.281, 5.748, 19.89], [10.336, 10.246, 17.207], [1.035, 7.325, 18.869], [2.33, 9.354, 23.581], [5.135, 9.345, 23.53], [2.649, 4.098, 21.757], [10.429, 4.109, 21.57], [3.555, 5.9, 19.873], [1.742, 10.121, 17.692], [2.331, 5.848, 23.575], [7.904, 0.599, 21.769], [6.43, 0.596, 23.157], [7.576, 9.35, 23.586], [8.698, 2.368, 16.216], [10.435, 0.6, 21.573], [4.38, 7.115, 14.694], [10.38, 2.361, 23.524], [2.654, 0.598, 21.765], [9.035, 2.302, 19.944], [5.185, 7.59, 21.572], [7.907, 7.603, 21.776], [3.219, 3.976, 19.26], [5.48, 6.12, 17.573], [6.674, 0.111, 12.509], [5.178, 4.095, 21.564], [2.324, 2.352, 23.575], [4.008, 4.842, 15.294], [2.831, 7.681, 19.384], [6.387, 8.652, 15.99], [9.534, 7.64, 19.16], [10.437, 7.614, 21.581], [1.34, 3.911, 18.826], [7.901, 4.104, 21.764], [3.769, 5.847, 22.047], [7.572, 2.35, 23.575], [9.019, 5.853, 22.06], [1.181, 4.102, 23.153], [9.96, 3.971, 19.308], [5.184, 0.592, 21.569], [6.298, 9.717, 19.029], [5.134, 5.841, 23.525], [2.884, 8.205, 13.693], [7.789, 7.351, 18.354], [6.091, 7.993, 17.828], [5.553, 4.478, 16.523], [5.13, 2.348, 23.522], [9.855, 8.394, 17.152], [4.261, 3.587, 17.721], [1.187, 7.603, 23.163], [1.181, 0.602, 23.158], [9.329, 3.723, 17.42], [3.77, 9.349, 22.052], [7.576, 5.846, 23.584], [9.014, 2.354, 22.05], [3.636, 9.428, 19.965], [10.386, 9.361, 23.544], [3.765, 2.349, 22.046], [3.588, 2.17, 19.964], [4.21, 0.256, 17.286], [2.721, 9.381, 15.338], [4.712, 0.613, 19.257], [6.28, 1.794, 19.182], [6.427, 4.097, 23.152], [7.81, 0.65, 19.497], [9.023, 9.353, 22.064], [2.655, 7.601, 21.768], [6.422, 7.223, 14.514], [6.741, 2.715, 16.091], [3.668, 8.23, 17.594], [3.463, 6.773, 12.052], [6.195, 0.484, 16.016], [10.144, 0.841, 15.618], [2.059, 6.675, 10.256], [6.838, 4.038, 13.588], [2.927, 9.301, 9.956], [0.554, 0.402, 13.626], [9.043, 2.96, 14.318], [3.509, 6.033, 14.975], [9.713, 3.365, 13.257], [8.684, 0.841, 17.694], [0.816, 7.103, 16.225], [7.567, 8.308, 13.325], [6.956, 5.551, 15.32]]}, "structure_after_r2SCAN": {"cell_angstrom": [10.5, 10.5, 29.0], "elements": "O Si O O O O O O Si Si O O O Si O O O Si O O Si O O O Si Si O Si Si Si Si O O O O O O Si Si O Si O Si O O O O O Si Si O O O Si O O O Si O O Si O Si O O Si Si O O O O O Hf O O O Hf O O O O O O O O O Hf O Hf O O O O O O O Hf O O O O O Hf O Hf O O O Hf O Hf Hf Hf O O O Hf O Hf Hf O O O Hf Hf O Hf O Hf O O Hf O O O Hf O Hf Hf Hf O Hf O O O Ag O Ag Ag Ag Ag O B B O Ag O O", "tags": "11000011000111110101000110110001100010001001010111000100100101010110100021211122221122221212212211122111121222221212111121122122212211111212211111111111111111", "positions_angstrom": [[0.353, 2.715, 12.877], [0.776, 1.145, 9.533], [7.84, 9.416, 5.881], [8.157, 5.403, 7.671], [1.144, 0.239, 6.128], [3.814, 4.537, 5.869], [7.189, 8.921, 10.623], [7.005, 0.92, 9.775], [5.002, 1.686, 6.404], [2.759, 5.348, 6.831], [5.724, 2.92, 5.658], [4.409, 1.501, 12.443], [4.904, 10.131, 10.494], [4.938, -0.009, 12.144], [8.988, 4.202, 12.524], [6.04, 6.326, 12.551], [7.448, 3.324, 9.179], [9.655, 5.289, 11.525], [1.737, 1.59, 8.25], [4.063, 9.38, 12.868], [8.158, 5.497, 6.043], [0.932, 2.723, 5.93], [3.029, 6.828, 6.25], [9.113, 5.143, 10.015], [10.128, 8.278, 11.857], [9.995, 9.21, 8.934], [10.169, 8.296, 10.238], [1.036, 3.211, 11.467], [6.322, 9.556, 6.447], [4.019, 7.942, 6.865], [8.679, 4.283, 8.721], [5.195, 5.621, 10.212], [9.55, 6.769, 12.13], [1.177, 5.092, 6.73], [6.14, 9.698, 8.065], [0.122, 8.522, 5.885], [2.599, 2.99, 11.273], [4.744, 5.787, 8.727], [5.435, 4.437, 6.112], [9.903, 0.354, 8.983], [4.779, 5.786, 11.799], [5.652, 0.36, 5.787], [0.051, 3.935, 6.508], [4.571, 4.223, 12.34], [9.838, 3.474, 7.903], [5.101, 2.764, 10.282], [8.956, 8.503, 7.921], [1.515, 0.282, 10.625], [2.677, 9.114, 16.859], [6.253, 2.261, 9.279], [4.578, 7.365, 8.302], [5.369, 8.294, 6.034], [9.338, 4.465, 5.554], [7.525, 9.236, 12.265], [8.583, 6.984, 5.643], [2.973, 9.179, 6.775], [0.247, 2.532, 10.238], [1.333, 9.26, 6.732], [5.412, 1.902, 7.949], [0.738, 4.831, 11.411], [9.041, 8.372, 6.299], [1.998, 6.179, 14.46], [1.845, 1.586, 6.63], [9.145, 9.522, 12.23], [5.596, 4.886, 7.674], [4.168, 2.85, 11.589], [6.335, 9.951, 9.68], [3.397, 1.702, 6.221], [1.049, 8.442, 12.569], [3.217, 5.222, 8.414], [0.969, 8.95, 8.288], [6.674, 5.241, 5.414], [5.946, 6.91, 23.052], [8.69, 8.805, 19.69], [9.902, 5.172, 23.426], [8.842, 5.089, 19.764], [9.868, 9.622, 17.024], [0.631, 6.691, 18.727], [1.844, 8.668, 23.473], [4.649, 8.659, 23.422], [2.163, 3.412, 21.649], [9.943, 3.423, 21.462], [3.104, 5.212, 19.77], [1.27, 9.6, 17.513], [1.845, 5.162, 23.467], [7.419, -0.087, 21.661], [5.945, -0.089, 23.049], [7.091, 8.664, 23.478], [8.323, 1.809, 16.076], [9.95, -0.085, 21.465], [4.203, 6.753, 14.485], [9.895, 1.675, 23.416], [2.168, -0.087, 21.658], [8.628, 1.641, 19.831], [4.7, 6.905, 21.464], [7.421, 6.918, 21.668], [2.844, 3.304, 19.136], [5.007, 5.574, 17.618], [6.52, 0.001, 12.554], [4.692, 3.409, 21.456], [1.839, 1.667, 23.468], [3.659, 4.52, 15.179], [2.43, 6.992, 19.251], [5.983, 8.23, 16.031], [9.152, 6.97, 19.042], [9.951, 6.929, 21.473], [0.952, 3.267, 18.763], [7.415, 3.419, 21.656], [3.283, 5.162, 21.939], [7.086, 1.664, 23.467], [8.533, 5.168, 21.952], [0.695, 3.416, 23.045], [9.577, 3.315, 19.261], [4.698, -0.094, 21.461], [5.914, 9.044, 19.057], [4.648, 5.155, 23.418], [2.754, 7.991, 13.589], [7.43, 6.734, 18.146], [5.718, 7.427, 17.823], [5.135, 4.041, 16.453], [4.644, 1.663, 23.414], [9.478, 7.752, 16.968], [3.838, 3.022, 17.522], [0.701, 6.918, 23.056], [0.696, -0.084, 23.05], [8.979, 3.052, 17.343], [3.284, 8.663, 21.944], [7.091, 5.16, 23.476], [8.528, 1.668, 21.942], [3.188, 8.739, 19.845], [9.901, 8.676, 23.436], [3.279, 1.663, 21.938], [3.172, 1.504, 19.844], [3.816, -0.331, 17.31], [2.471, 9.025, 15.237], [4.328, -0.059, 19.281], [5.892, 1.122, 19.077], [5.941, 3.412, 23.044], [7.449, 0.009, 19.374], [8.537, 8.668, 21.956], [2.169, 6.915, 21.66], [6.256, 6.93, 14.513], [6.387, 2.298, 15.899], [3.152, 7.634, 17.428], [3.431, 6.701, 11.862], [5.718, 0.107, 16.042], [9.703, 0.249, 15.442], [1.922, 6.445, 10.204], [6.642, 3.58, 13.658], [2.786, 9.047, 10.321], [0.5, 0.321, 13.644], [8.868, 2.599, 14.229], [3.263, 5.723, 14.778], [9.571, 3.157, 13.26], [8.229, 0.238, 17.515], [0.515, 6.656, 15.967], [7.407, 8.232, 13.47], [6.576, 5.186, 15.273]]}, "run_times": ["melt and quench of 2 cells with the learned potential PET-MAD, 64 runs (158 atoms): 3,214 to 6,331 s each on 4 vCPUs (AMD EPYC, Intel Xeon).", "r²SCAN relaxation, 126 runs (158 atoms): 135 to 856 s each on 16 vCPUs (AMD EPYC, Intel Xeon).", "HSE06 single point, 4 runs (158 atoms): 378 to 540 s each on 16 vCPUs (AMD EPYC)."]}